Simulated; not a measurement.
{"formula": "VCrRuGe", "space_group": "F-43m", "property": "optical response and colour of a metal", "method": {"name": "r²SCAN", "program": "dft", "known_error": "In our tests on 21 metals, its reflectance near 633 nm missed the measured one by 4 percentage points in the median, but by 19 to 28 in copper, TiN and AuAl₂, and in an earlier test by 38 in VN."}, "notes": ["The spectrum is that of independent particles, without local fields or spin–orbit coupling. The free electrons' damping isn't calculated, but taken as 0.1 eV. The transitions between bands are smeared by 0.1 eV, and their lifetimes, which would smooth peaks and dips, are left out.", "A reflectance is a flat surface's at normal incidence, and the colour is that of its mirror reflection in daylight. They and ε are means over polarisations. The film is free-standing and has that mean ε, and the sunlight is AM1.5G. The sphere is far smaller than the wavelength, and a value for a range is a mean over photon energy. The dip is the lowest clear local minimum from 390 to 750 nm, and its place is only rough.", "These are the figures of the magnetic order that is given, and can change much with that order. The plasma energy and colour can be far off if the moments are false.", "The lowest plasmon is taken as the first energy at which ε₁ rises through zero with an ε₂ under 2, or under 5 if that zero is sharp. The strongest peak of energy loss can lie far higher. Over 8 eV ε₁ often grazes zero, so the plasmon can be many eV wide, and another zero could have counted. Its energy hasn't been tested against measurement.", "The remaining notes are on the crystal's structure and ground state.", "r²SCAN puts the magnetic metals Cr, Fe and Co too low in energy beside many of their compounds, so one that has been made can seem unstable, most of all where that element is among its competing phases.", "r²SCAN can give a metal moments that are too large, or that the real one lacks, and can choose the wrong order."], "values": {"unscreened_plasma_energy_of_free_electrons_eV": 3.3, "lowest_plasmon_eV": 20.88, "interband_onset_eV": null, "reflectance_percent": {"450 nm": 61, "550 nm": 54, "633 nm": 53, "650 nm": 51}, "permittivity_at_633_nm": {"ε1": 28, "ε2": 22}, "dip_in_reflectance": {"wavelength_nm": 400, "reflectance_percent": 57}, "interband_ε2": {"0.5 eV": 20, "0.75 eV": 22, "1 eV": 21, "1.25 eV": 23, "1.5 eV": 15, "2 eV": 25, "3 eV": 29, "5 eV": 11}, "colour_CIELAB": {"L*": 79, "a*": 2, "b*": -5, "C*": 5}, "sunlight_absorbed_by_an_opaque_piece_percent": 47, "daylight_through_a_10_nm_film_percent": 14, "absorption_of_a_small_sphere_in_water_um2_per_um3": {"400 to 700 nm": 6.2, "700 to 1350 nm": 3.4}, "mean_interband_ε2_from_800_to_2500_nm": 21}, "structure": {"cell": {"a": 5.942}, "sites": [["V", "4a", 0, 0, 0], ["Cr", "4c", 0.25, 0.25, 0.25], ["Ru", "4d", 0.75, 0.75, 0.75], ["Ge", "4b", 0.5, 0.5, 0.5]], "relaxed_in": "r²SCAN", "starting_structure": "a calculated one from the Open Quantum Materials Database"}, "ground_state": {"method": "r²SCAN", "program": "dft", "energy_above_hull_meV_per_atom": 59, "magnetic_order": "ferrimagnetic"}, "notes_on_the_results": {"notes": ["The mean ε₁ first rises through zero at 0.52 eV, but with an ε₂ of 29 that is too damped to count as a plasmon. The lowest zero that is sharp, or has little loss, is the plasmon at 20.88 eV.", "Up to 8 eV, the mean ε₂ of the transitions between bands has a local peak of 39 at 2.8 eV. It is already over 1 at 0.3 eV, the lowest energy that is looked at, so no onset is given. A clear window, in which it stays under 1 just above the plasmon, is looked for only where the plasmon lies under 5 eV.", "Between 0.5 and 5 eV, a small sphere of it in water absorbs with its most prominent peak at 1.36 eV, where its cross-section for each volume is 4.5 μm² per μm³ and ε is 12 + 18i. By 5 eV that cross-section has risen further, to 47. The sphere's plasmon needs ε₁ near −3.5 and a small ε₂."]}, "run_times": {"this_property": ["r²SCAN single point with independent-particle optics (4 atoms, 16×16×16 k-mesh, 62 bands, k·p interpolation between the k-points, spin-polarised): 65 s on 4 vCPUs (AMD EPYC)."]}}